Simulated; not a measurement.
{"formula": "SrRh2Sn4", "space_group": "Pnma", "property": "Mössbauer parameters", "of": {"nucleus": "119Sn"}, "method": {"name": "r²SCAN", "program": "dft", "known_error": "In our tests its isomer shifts missed 27 measured ones by 0.12 mm/s on average, and its splittings were typically a quarter off, and too large for tin(II)."}, "notes": ["The parameters are for atoms at rest. Velocities are for the γ ray of 23.87 keV. The splitting has the sign of eQVzz, for the excited level's tabulated quadrupole moment Q of −132 mb (Stone, IAEA, INDC(NDS)-0833, 2021). A site's number counts its element's sites in the structure's order.", "The isomer shift is against CaSnO₃ or SnO₂, from the density at the nucleus by a straight line that is fitted to the measured shifts of 27 sites. How well it ranks similar crystals hasn't been tested.", "Spin–orbit coupling is left out, which can move the gradients at and beside Sn. In our tests it moved some heavy elements' by next to nothing, and Bi's in Bi₂Se₃ by over half."], "values": {"sites": {"Sn1": {"isomer_shift_mm_per_s": 1.94, "quadrupole_splitting_mm_per_s": 0.71, "Vzz_1e21_V_per_m2": -8.57, "asymmetry": 0.09, "Vzz_axis": "at 18° to its shortest bond (to Rh)"}, "Sn2": {"isomer_shift_mm_per_s": 1.97, "quadrupole_splitting_mm_per_s": -1.12, "Vzz_1e21_V_per_m2": 13.5, "asymmetry": 0.04, "Vzz_axis": "along a"}, "Sn3": {"isomer_shift_mm_per_s": 1.85, "quadrupole_splitting_mm_per_s": -0.58, "Vzz_1e21_V_per_m2": 6.72, "asymmetry": 0.46, "Vzz_axis": "towards a neighbouring Rh"}, "Sn4": {"isomer_shift_mm_per_s": 2.04, "quadrupole_splitting_mm_per_s": -1.11, "Vzz_1e21_V_per_m2": 13.4, "asymmetry": 0.09, "Vzz_axis": "at 90° to its shortest bond (to Rh)"}}, "mean_isomer_shift_mm_per_s": 1.95}, "structure": {"cell": {"a": 18.706, "b": 4.509, "c": 7.245}, "sites": [["Sr", "4c", 0.1424, 0.25, 0.0032], ["Rh", "4c", 0.2131, 0.25, 0.5157], ["Rh", "4c", 0.4646, 0.25, 0.7563], ["Sn", "4c", 0.0678, 0.25, 0.4804], ["Sn", "4c", 0.3048, 0.25, 0.2215], ["Sn", "4c", 0.3178, 0.25, 0.8072], ["Sn", "4c", 0.469, 0.25, 0.3672]], "relaxed_in": "r²SCAN", "starting_structure": "a calculated one from the Alexandria database"}, "ground_state": {"method": "r²SCAN", "program": "dft", "energy_above_hull_meV_per_atom": 25, "magnetic_order": "none"}, "notes_on_the_results": {"notes": ["By Löwdin's projections, Sn1's valence shell holds 1.44 s and 2.46 p electrons, of which the p orbital along the axis of Vzz holds 0.87 electrons, and the two across it 0.80 each on average; Sn2's valence shell holds 1.34 s and 2.60 p electrons, of which the p orbital along the axis of Vzz holds 0.79 electrons, and the two across it 0.91 each on average; Sn4's valence shell holds 1.35 s and 2.57 p electrons, of which the p orbital along the axis of Vzz holds 0.77 electrons, and the two across it 0.90 each on average. These counts move charge from anions to cations, so they compare only between sites with like neighbours, and to about 0.03 electron. In our tests an imbalance of under 0.2 electron followed the gradient poorly. In a few test crystals an s electron was worth about +3.6 mm/s of shift, and a p electron −0.4."]}, "run_times": {"this_property": ["r²SCAN single point with electric field gradients, 2 runs (28 atoms): 31 s (100 k-points) and 33 s (160 k-points) on 16 vCPUs (Intel Xeon).", "r²SCAN single point (28 atoms, 140 k-points): 68 s on 16 vCPUs (Intel Xeon).", "Together these used 35 vCPU-minutes."]}}